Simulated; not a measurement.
{"molecule": "B(CF3)Cl2", "what": "The cross section and rate for the ionisation of dichloro(trifluoromethyl)borane by electrons, with its polarisability, in the gas", "formula": "CBCl2F3", "ligands": {"CF3": "trifluoromethyl"}, "about": "Each species is calculated as one molecule in vacuum, in its lowest form found. Molecules are chosen to fill series, and some have never been made.", "series": ["The ions of M(CF3)Cl2, in the gas", "The ions of BCl2X, in the gas", "The ions of B(CF3)₃₋ₙClₙ, in the gas"], "method": {"structure": "The lowest form found of the neutral, a singlet, from starts that the learned potential OrbMol-v2 proposed. It was relaxed in ωB97X-D3(BJ), in PySCF.", "cross_section": "The binary-encounter-Bethe (BEB) model of Kim and Rudd (Phys. Rev. A 50, 3954), a formula with no fitted constant, on the binding and kinetic energies of Hartree–Fock orbitals from PySCF 2.15.1. Those are in def2-TZVP. The level with the largest share (92%) of the orbital that ωB97X-D3(BJ)'s ion lacks is moved to ωB97M-V's vertical ionisation energy, as is any that lies above that, and the others keep Hartree–Fock's energies, which are often too deep. The rates depend strongly on those levels, so they're rougher than the peak. It's the total over all the ions that a collision gives, but leaves out excitation followed by autoionisation. Orbitals of like energies are listed together. Atoms beyond Ne have that basis uncontracted, and SBKJC core potentials, after Huo and Kim (Chem. Phys. Lett. 319, 576). Ionisation from those cores is left out.", "on_G₀W₀'s_levels": "The same sum, on ωB97X-D3(BJ)'s orbitals in that basis, with their binding energies from PySCF's G₀W₀ (density-fitted, by analytic continuation), and with no level moved. Each estimates a band of the photoelectron spectrum, without spin–orbit coupling, though beyond about 20 eV a real band often breaks up into satellites. Levels that DFT puts deeper than 40 eV only keep DFT's energies, and are marked so. A level's make-up is Löwdin's, in the free atoms' orbitals.", "dipole_and_polarisability": "ωB97M-V without its VV10 term, in PySCF, with all electrons in x2c-TZVPPall and diffuse functions. The polarisability is the electronic part alone, from the dipole in small static fields."}, "checks_against_measurements": ["On 13 measured peak cross sections of main-group molecules (etchants, CO2 and halides of Si, Ga, Ge and Sn), BEB on Hartree–Fock's levels is off by a mean of 1.54 Å² (20.6%), and it misses the limits that were set beforehand (20% in values, 50% in their differences, and 85% of those with the right sign). Its mean signed error is -9.8%, and its largest is 3.71 Å². Its differences between related molecules are 38% off, and 10 of the 11 that are clearly not zero have the right sign. On those 13, BEB on G₀W₀'s levels is off by 22.7%, and misses the limits too. On 7 more (alcohols, oxides of nitrogen and C2H2), which are too few to judge, the two are off by 12.5% and 20.6%, or 16.1% and 19.5% with a rough value for SiMe4.", "The rates, and the cross sections away from the peak, aren't checked.", "On 240 measured photoelectron bands up to 20 eV, of 50 small closed-shell molecules with no metal (matched in order), G₀W₀ is off by a mean of 0.24 eV (1.6%) and at most 1.0 eV, which passes the limit of 3% that was set beforehand. On 58 measured first bands of closed shells, many with heavy atoms, G₀W₀ is off by a mean of 0.15 eV (1.3%) and at most 0.5 eV, which passes the limit of 3% that was set beforehand. Radicals' aren't checked.", "On 16 measured polarisabilities (of hydrides, halides, three metallocenes and OsO4), ωB97M-V is off by a mean of 0.31 Å³ (3.6%), which passes the limit of 6% that was set beforehand, as do its trends. It had no case like this one, so this counts as unchecked."], "vertical_ionisation_energy_eV": {"ωB97M-V": 12.2, "PBE0-D3(BJ)": 11.89, "r²SCAN-D4": 11.53, "B2GP-PLYP-D3(BJ)": 12.22, "CCSD(T)": 12.43}, "Hartree–Fock_orbitals_[binding_eV,kinetic_eV,electrons]": [[13.2, 26.1, 2], [13.4, 36.0, 2, "moved to the ionisation energy"], [13.5, 23.9, 2], [14.9, 22.3, 2], [16.1, 50.9, 2], [16.5, 29.0, 2], [17.9, 94.4, 2], [18.3, 90.0, 4], [18.9, 38.8, 2], [19.5, 84.0, 4], [22.5, 75.3, 4], [23.1, 57.9, 2], [26.9, 73.6, 2], [30.9, 15.8, 2], [32.1, 16.7, 2], [44.6, 105.3, 4], [47.1, 91.5, 2], [211.0, 296.8, 2], [313.0, 436.5, 2], [716.9, 1013.4, 6]], "BEB_cross_section_Å²": {"15 eV": 0.465, "20 eV": 2.2, "30 eV": 5.72, "50 eV": 9.36, "70 eV": 10.6, "100 eV": 10.9, "200 eV": 9.36, "500 eV": 5.86, "1000 eV": 3.65}, "its_peak": {"eV": 94, "Å²": 10.9}, "BEB_rate_coefficient_for_Maxwellian_electrons_m³_per_s": {"kT = 2 eV": {"value": 6.8e-17, "with_the_methods'_highest_and_lowest_ionisation_energies": [6.4e-17, 8.1e-17]}, "kT = 3 eV": {"value": 8.6e-16, "with_the_methods'_highest_and_lowest_ionisation_energies": [8.3e-16, 9.5e-16]}, "kT = 5 eV": {"value": 8e-15, "with_the_methods'_highest_and_lowest_ionisation_energies": [7.8e-15, 8.4e-15]}, "kT = 10 eV": {"value": 5.5e-14, "with_the_methods'_highest_and_lowest_ionisation_energies": [5.4e-14, 5.7e-14]}}, "on_G₀W₀'s_levels": {"G₀W₀_levels_[binding_eV,kinetic_eV,electrons,make-up]": [[12.6, 27.4, 2, "98% Cl 3p"], [12.6, 44.7, 2, "61% Cl 3p"], [12.9, 24.4, 2, "99% Cl 3p"], [14.2, 28.5, 2, "73% Cl 3p"], [14.7, 52.5, 2, "40% F 2p, 39% Cl 3p"], [15.4, 96.3, 2, "100% F 2p"], [15.6, 70.9, 2, "66% F 2p, 29% Cl 3p"], [16.0, 86.2, 2, "91% F 2p"], [16.1, 51.8, 2, "46% Cl 3p, 39% F 2p"], [17.0, 82.3, 4, "96% F 2p"], [17.5, 35.1, 2, "58% Cl 3p"], [20.3, 76.7, 4, "74% F 2p"], [20.6, 53.8, 2, "44% F 2p, 30% C 2p"], [23.9, 76.2, 2, "45% F 2p, 21% C 2s"], [26.4, 16.0, 2, "77% Cl 3s, 22% B 2p"], [27.3, 16.9, 2, "71% Cl 3s"], [38.3, 105.7, 4, "82% F 2s"], [40.8, 89.8, 2, "68% F 2s"], [190.1, 296.3, 2, "99% B 1s", "DFT's"], [286.3, 435.9, 2, "99% C 1s", "DFT's"], [674.9, 1012.8, 6, "100% F 1s", "DFT's"]], "BEB_cross_section_Å²": {"15 eV": 0.586, "20 eV": 2.77, "30 eV": 6.8, "50 eV": 10.8, "70 eV": 12.1, "100 eV": 12.4, "200 eV": 10.5, "500 eV": 6.56, "1000 eV": 4.08}, "its_peak": {"eV": 91, "Å²": 12.4}, "BEB_rate_coefficient_for_Maxwellian_electrons_m³_per_s": {"kT = 2 eV": 8.5e-17, "kT = 3 eV": 1.1e-15, "kT = 5 eV": 9.7e-15, "kT = 10 eV": 6.5e-14}, "agreement": "Its first level, at 12.55 eV, is 3% above ωB97M-V's vertical ionisation energy without its spin–orbit shift. Its peak is 14% above that on Hartree–Fock's levels, and its rate at kT = 3 eV is 25% above theirs."}, "in_ωB97M-V": {"dipole_moment_D": 1.62, "mean_polarisability_Å³": 8.39}, "atoms_in_ωB97X-D3(BJ)_Å": "B 0.000 0.000 0.000; F 0.073 1.344 2.011; C 0.320 0.082 1.586; F -0.442 -0.744 2.323; F 1.602 -0.195 1.876; Cl -1.575 -0.479 -0.512; Cl 1.235 0.453 -1.115", "run_times": ["ωB97X-D3(BJ) relaxations of a neutral species, with its vibrations, and its single points in four functionals and with spin–orbit coupling, and its ions at that structure, its Hartree–Fock orbitals and its dipole in small fields, in PySCF (7 atoms): 348 s on 8 vCPUs (AMD EPYC).", "ωB97X-D3(BJ) single points of a neutral and its cation, with the neutral's Hartree–Fock orbitals and G0W0 levels, in PySCF (7 atoms): 90 s on 4 vCPUs (Intel Xeon)."]}